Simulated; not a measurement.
{"formula": "LaYTeO6", "space_group": "P-31c", "property": "band gap under pressure", "method": {"name": "r²SCAN, from cells of slightly less and more volume with the shape and atoms relaxed, at 0 K", "program": "dft", "known_error": "In our tests of r²SCAN on nine mostly stiff crystals without moments, the gap's dE/d ln V was on average 1.0 eV from the measured one and its dE/dP 7 meV per GPa, though a soft crystal's error per GPa can be many times that."}, "notes": ["The slopes leave out spin–orbit coupling, which can change them.", "The remaining notes are on the crystal's structure and ground state.", "The gap in r²SCAN is typically 20 to 30% too narrow, by our tests."], "caution": "Some of these results are doubtful; see the notes after them.", "structure": {"cell": {"a": 5.582, "c": 9.959}, "sites": [["La", "2b", 0, 0, 0], ["Y", "2c", "1/3", "2/3", 0.25], ["Te", "2d", "2/3", "1/3", 0.25], ["O", "12i", 0.0439, 0.3835, 0.6406]], "relaxed_in": "r²SCAN", "starting_structure": "a calculated one from the Alexandria database"}, "values": {"gap_slope_with_pressure_meV_per_GPa": null, "gap_slope_with_log_volume_eV": null, "least_direct_gap_slope_with_log_volume_eV": -3.65, "hydrostatic_bulk_modulus_GPa": 115}, "ground_state": {"method": "r²SCAN", "program": "dft", "energy_above_hull_meV_per_atom": 81, "band_gap_eV": 4.06, "band_gap_with_spin_orbit_eV": 4.07, "magnetic_order": "none"}, "notes_on_the_results": {"notes": ["With 2% less and more volume (steps of 0.02 in ln V), and the shape and atoms relaxed, the pressure changes by +2.39 and −2.23 GPa, which is a bulk modulus of 115 GPa. Each 1% of volume changes a by 0.15% and c by 0.70%.", "The r²SCAN gap changes by +70 meV when squeezed and by −94 meV when stretched. Those make no single slope, as the bottom of the conduction bands moves to another k-point when stretched. The squeezed side alone gives a dE/d ln V of −3.49 eV and the stretched side −4.71, and neither counts as a result.", "The least direct gap changes by +72 meV when squeezed and by −73 meV when stretched, so its dE/d ln V is −3.65 eV and its dE/dP is 31.6 meV per GPa."]}, "run_times": {"this_property": ["r²SCAN relaxation in a fixed cell, 5 runs (18 atoms, 196 k-points): from 8 s (1 step) to 13 s (4 steps) on 16 vCPUs, summing to 51 s.", "r²SCAN single point with band energies, 3 runs (18 atoms, 48 k-points): from 13 s (bands at 31 k-points) to 14 s (bands at 30 k-points) on 4 vCPUs (AMD EPYC), summing to 40 s.", "Together these used 16 vCPU-minutes."]}}